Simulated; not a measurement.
{"formula": "NpBrCl2", "space_group": "Cc", "property": "effective masses", "method": {"name": "r²SCAN+rVV10 without spin–orbit coupling or phonons, as the bare bands' conductivity masses, averaged over each edge's carriers at 300 K", "program": "The DFT code and BoltzTraP2 26.3.1"}, "notes": ["A carrier's mass is the harmonic mean over directions.", "The distance to the next band is the least at one k-point, among the states within 0.1 eV of the edge.", "A density-of-states mass is that of one band with both spins which would hold as many carriers.", "The moments are held in their order, which a real crystal may have lost at 300 K. Another order, even of nearly the same energy, can halve or double a heavy mass.", "In reality an actinide's 5f bands are much changed by spin–orbit coupling and by correlation, which are left out, so the figures for any edge that is made of them are only a rough guide.", "Coordinates of k are in the reciprocal axes of the conventional cell.", "The remaining notes are on the crystal's structure and ground state.", "A partly filled 5f shell has several states in r²SCAN, and a calculation can end in one that is up to 0.1 eV per atom above the lowest, with another gap and another ranking of the magnetic orders.", "The ground state's moments on neptunium are the spins alone, without the orbital moments that spin–orbit coupling brings. The real moments on neptunium, and their order, may be quite different, or they may vanish.", "r²SCAN puts the filled 5f levels of neptunium too high and the empty ones too low, so the real gap may be much wider than r²SCAN's, as it was by 1.5 to 2 eV in our tests of three dioxides.", "r²SCAN+rVV10 can choose the wrong magnetic order, or give one to a crystal that really has none."], "caution": "Some of these results are doubtful; see the notes after them.", "structure": {"cell": {"a": 6.547, "b": 11.716, "c": 7.306, "beta": 109.88}, "sites": [["Np", "4a", 0, 0.0917, 0], ["Br", "4a", 0.2655, 0.0838, 0.7531], ["Cl", "4a", 0.2644, 0.2461, 0.2493], ["Cl", "4a", 0.2681, 0.426, 0.7478]], "relaxed_in": "r²SCAN+rVV10", "starting_structure": "a calculated one from the Alexandria database"}, "values": {"electron_mass_mₑ": 17, "electron_masses_by_direction_mₑ": {"at 8° from the normal to the ab plane": 8.9, "along b": 30, "at 8° from a": 31}, "electron_density_of_states_mass_mₑ": 12, "effective_density_of_conduction_states_at_300_K_per_cm3": 1.1e+21, "conduction_bottom_at": "Γ", "distance_to_the_next_conduction_band_of_its_spin_eV": 0.0, "distance_to_the_conduction_bottom_of_the_other_spin_eV": 0.79, "hole_mass_mₑ": 4.4, "hole_masses_by_direction_mₑ": {"at 10° from the normal to the ab plane": 2.3, "along b": 5.3, "at 10° from a": 19}, "hole_density_of_states_mass_mₑ": 3.1, "effective_density_of_valence_states_at_300_K_per_cm3": 1.4e+20, "valence_top_at": "Γ", "distance_to_the_next_valence_band_of_its_spin_eV": 0.05, "distance_to_the_valence_top_of_the_other_spin_eV": 2.49}, "ground_state": {"method": "r²SCAN+rVV10", "program": "dft", "energy_above_hull_meV_per_atom": 125, "magnetic_order": "ferromagnetic", "kind_of_order_is_decided_in_this_method": false}, "notes_on_the_results": {"notes": ["HSE06 puts the conduction bottom at zone-boundary point k = (0.5, 0.5, −0.5), so the electrons' masses may differ from these.", "The gap of these bands, 1.58 eV, is well under HSE06's, 3.13, so their edges may be other states than the real ones, or have other shapes.", "The remaining notes are on the crystal's structure and ground state.", "The magnetic order is undecided, since the lowest states are too close to rank with confidence.", "The gap depends on the order: in r²SCAN+rVV10 and on the same k-points, another state, with opposed spins and no net moment, has a gap that is 0.21 eV wider."], "on_the_method": {"known_error": "We have no test on magnets or on bands as narrow as its electrons' and holes', whose masses depend strongly on the functional, and whose real carriers often hop as small polarons."}}, "run_times": {"this_property": ["r²SCAN+rVV10 single point with band energies, 5 runs (8 atoms, 160 k-points, spin-polarised): from 2.3 min (bands at 75 k-points) to 3.1 min (bands at 320 k-points) on 16 vCPUs (Intel Xeon), summing to 14 min.", "BoltzTraP2, band interpolation and Boltzmann transport (8 atoms, 12 bands, 457 irreducible k-points): 9 s on 4 vCPUs (Intel Xeon).", "Together these used 3.7 vCPU-hours."]}}